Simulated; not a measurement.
{"formula": "KIn(TeO3)2", "space_group": "Pnma", "property": "an insulator's optical gap, which is its quasiparticle gap less the exciton's binding", "method": {"name": "G₀W₀ with the Bethe–Salpeter equation, starting from the crystal as relaxed in r²SCAN", "program": "dft", "as_run": ["Optical gap by G₀W₀ and the Bethe–Salpeter equation, in the DFT code, from r²SCAN's states on its structure from r²SCAN. Spin–orbit coupling, phonons and the ions' screening are left out."], "by_quantity": ["optical gap: G₀W₀ and the Bethe–Salpeter equation, for the lowest exciton, which may be dark or indirect"], "in_general": "The lowest singlet exciton's binding energy is taken off G₀W₀'s gap from r²SCAN, which copper can make 1 eV too low. Spin–orbit coupling, phonons and the ions' screening are left out. The result missed 45 measured optical gaps above 3 eV by 0.4 eV on average, against HSE06's 0.8. It was 0.3 eV too high in d⁰ and f⁰ oxides under 5 eV, probably partly because our basis is incomplete, and averaged 0.3 too low above 5 eV. The DFT code calculates the quasiparticle levels and solves the equation. Our own scripts extrapolate both in k-points and basis, subtract the binding from the gap, and use the Wannier–Mott formula for an exciton that is too wide.", "caveats": ["No parameter was fitted to measurement, but r²SCAN is G₀W₀'s usual start here because it came nearest to measured gaps in tests, which may have included this crystal."]}, "notes": ["Optical gap by G₀W₀ and the Bethe–Salpeter equation, in the DFT code, from r²SCAN's states on its structure from r²SCAN. Spin–orbit coupling, phonons and the ions' screening are left out."], "caution": "Some of these results are doubtful; see the notes after them.", "values": {"optical_gap_by_G₀W₀_and_the_Bethe–Salpeter_equation_in_eV": 4.31, "energy_of_the_lowest_direct_exciton_by_G₀W₀_and_the_Bethe–Salpeter_equation_in_eV": 4.31, "excess_of_the_least_direct_gap_over_the_band_gap_by_G₀W₀_before_the_exciton_in_eV": 0, "binding_energy_of_the_exciton_that_the_optical_gap_counts_in_eV": 0.72, "band_gap_by_G₀W₀_before_the_exciton_in_eV": 5.03, "is_found_to_have_a_dark_or_weak_lowest_exciton_with_no_bright_line_within_0.4_eV_(counted_as_no_if_its_brightness_isn't_calculated)": false}, "structure": {"cell": {"a": 13.387, "b": 5.852, "c": 8.313}, "sites": [["K", "4c", 0.129, 0.25, 0.0024], ["In", "4c", 0.4064, 0.25, 0.7891], ["Te", "4c", 0.1978, 0.25, 0.5122], ["Te", "4c", 0.4255, 0.25, 0.2137], ["O", "4c", 0.3363, 0.25, 0.5531], ["O", "4c", 0.4878, 0.25, 0.012], ["O", "8d", 0.0051, 0.5078, 0.8064], ["O", "8d", 0.2023, 0.005, 0.3676]], "relaxed_in": "r²SCAN", "starting_structure": "a measured one from the Crystallography Open Database"}, "notes_on_the_results": {"notes": ["Band gap by G₀W₀: 5.03 eV, direct, at Γ. Other k-points, in another valley or along a flat band, lie so near an edge in energy that whether the gap is direct is too close to tell. Taken at face value, the valence band is 0.05 eV lower at a point near k = (0, 0.14, 0.3) than at Γ. Here k is in the reciprocal axes of the conventional cell.", "On r²SCAN's bands, all moved by one shift, the equation binds the lowest singlet exciton by 0.74 eV below the least direct gap, with an electronic permittivity of 3.34 in the random-phase approximation, after numerical corrections to the 0.74 and 0.69 eV that meshes of 8 and 32 k-points give. On G₀W₀'s own levels, by a run on a coarse mesh, that becomes 0.72 eV.", "The lowest singlet is dark, with an oscillator strength under 0.0001 per nm³. It sets the optical gap all the same, since it can still absorb a little, by itself or with a phonon. Where the first bright line lies isn't settled.", "Optical gap: 4.31 eV, with a numerical error of about 0.08 eV.", "Spin–orbit coupling changes r²SCAN's gap by under 0.02 eV, which isn't included."], "on_the_method": {"uncertainty_of_the_calculation": {"optical gap": "0.08 eV"}}}, "run_times": {"this_calculation": ["G₀W₀@r²SCAN quasiparticle energies with their ground state, 3 runs (40 atoms): from 55 s (4 k-points, 1,659 bands, 100 eV screening cutoff) to 65 s (8 k-points, 1,659 bands, 100 eV screening cutoff) on 16 vCPUs, summing to 3.0 min.", "G₀W₀@r²SCAN quasiparticle energies with their ground state (40 atoms, 2 k-points, 1,659 bands, 100 eV screening cutoff): 79 s on 4 vCPUs (AMD EPYC).", "G₀W₀@r²SCAN quasiparticle energies with their ground state, 2 runs (40 atoms, 2 k-points): 1.9 min (3,330 bands, 165 eV screening cutoff) and 3.3 min (6,396 bands, 260 eV screening cutoff) on 60 vCPUs (AMD EPYC).", "r²SCAN single point with band energies (40 atoms, 18 k-points, bands at 2 k-points): 16 s on 4 vCPUs (AMD EPYC).", "r²SCAN single point with band energies, 2 runs (40 atoms, 60 k-points): 11 s (bands at 10 k-points) and 25 s (bands at 53 k-points) on 16 vCPUs (AMD EPYC).", "r²SCAN DFPT permittivity and Born charges with their ground state (40 atoms, 24 k-points, 64-point k-mesh for the field's response in a reduced basis): 6.3 min on 16 vCPUs (AMD EPYC).", "BSE@r²SCAN singlet and triplet excitons with their ground state and RPA screening, 3 runs (40 atoms, 50 valence and 12 conduction bands, 523 empty bands in the screening, 50 eV screening cutoff): from 90 s (8 k-points) to 11 min (32 k-points) on 16 vCPUs, summing to 16 min.", "BSE@r²SCAN singlet and triplet excitons with their ground state and RPA screening (40 atoms, 8 k-points, 80 valence and 47 conduction bands, 1,707 empty bands in the screening, 110 eV screening cutoff): 8.2 min on 32 vCPUs (AMD EPYC).", "BSE@G₀W₀@r²SCAN singlet exciton with its quasiparticle energies and ground state (40 atoms, 8 k-points, 50 valence and 12 conduction bands, 1,479 empty bands in the screening, 100 eV screening cutoff): 37 min on 16 vCPUs (Intel Xeon).", "r²SCAN+SOC single point with band energies (40 atoms, 18 k-points, with a search for the band edges over many further k-points): 77 s on 16 vCPUs (AMD EPYC).", "Together these used 27 vCPU-hours."]}}